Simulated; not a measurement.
{"material": "amorphous SiO₂/largely crystalline HfO₂ with an oxide layer of 50% Al and 50% Mg, at 3.6×10¹⁴ cations/cm²", "family": "thinner and thicker dipole layers between amorphous silica and largely crystalline hafnia", "design": {"dopant": "Mg", "codopant": "Al", "share": 50, "cations": 4}, "added_cations_1e14_per_cm2": {"Al": 1.81, "Mg": 1.81}, "method": "Learned potentials made this structure. NEP89 quenched the two films, and PET-MAD relaxed them, and then, with every mass set to 25 u, melted the middle of the stack at 5000 K, held it at 3200 K for 4.5 ps, cooled it to 1400 K in 9 ps and then to 100 K, and relaxed it. r²SCAN at 500 eV (PAW, Γ point, dipole correction) then relaxed it for up to 12 steps, towards 0.12 eV/Å. Atoms tagged 0 stayed where the potentials put them, and those tagged 2 moved as one body. The undoped stacks' and crystalline oxides' values were calculated beforehand in the DFT code, with the same PAW files. A threshold shift is the vacuum step of a blank, which is the same stack with a layer of HfO₂, less this stack's. The blank's layer has as many cations as this one. What HSE06 adds to the blank is taken from a blank with eight. No cell was tested for whether bonds still join the silica to the hafnia.", "check_against_measurements": "At this dose the method failed its check. With La, Al and Y, mean shifts from the blank were 0.165 V off, where predicting no shift gives 0.166, though the three came out in the measured order. From the stack with no layer, which wasn't the check's zero, they were 0.05 V off. The measured values were interpolated or scaled from other doses, and the other elements and quantities are unchecked at this one. Measured with Al alone, in other stacks: +40 mV for each 10¹⁴/cm² (Suarez-Segovia et al., IEEE Electron Device Letters), and +0.12 V for 0.56 nm of its oxide (Zheng et al., IEEE Transactions on Electron Devices, 2022). Measured with Mg alone, in other stacks: −0.2 V (Ritzenthaler et al., ICICDT 2015) and −0.5 V (Sato et al., VLSI Symposium 2008), both at unknown doses.", "limits": "There is no silicon channel, gate metal or fixed charge, and the layer was put at the interface by hand. The potentials have no explicit long-range electrostatics. PET-MAD's energies favour large dipoles more than r²SCAN's do, so it probably exaggerates differences between layers. The slab's free faces can set its gap. The melt's height is fixed by an assumed volume for each oxide, which the added thickness mostly repeats.", "note": "This is one small glass. Its step scatters from glass to glass by 0.6 to 1.2 V, depending on the layer, so only the mean of many is a prediction. A state's shares are as the DFT code divides it among the atoms, and another division would give other shares.", "zero_of_the_shifts": "The blank only adds HfO₂ to HfO₂, which should shift nothing, yet its vacuum step lies 0.21 ± 0.05 V from that of the stack with no layer, for an unknown cause. So the zero of these shifts is unsure by about that much, and those from the blank were mostly more negative than the measured ones. This layer's mean shift is negative from the blank and positive from the stack with no layer, so the calculation doesn't show which way it moves a threshold.", "threshold_shift_of_all_cells_V": {"mean": -0.054, "standard_error": 0.075, "cells": 126, "mean_from_the_stack_with_no_layer": 0.156}, "r2SCAN": {"vacuum_step_hafnia_less_silica_eV": -2.117, "slab_gap_eV": 3.318, "highest_filled_state_shares": {"Si": 0.04, "O": 0.94, "Hf": 0.0, "Mg": 0.01, "Al": 0.0}, "lowest_empty_state_shares": {"Si": 0.0, "O": 0.5, "Hf": 0.5, "Mg": 0.0, "Al": 0.0}, "threshold_shift_V": 0.676, "largest_force_left_eV_per_angstrom": 0.111, "dopants": {"Al": {"effective_coordination_number": 3.9, "oxygen_bond_angstrom": 1.774, "share_of_its_oxygens_on_Si": 0.43, "share_of_its_oxygens_on_Hf": 0.71}, "Mg": {"effective_coordination_number": 4.17, "oxygen_bond_angstrom": 2.013, "share_of_its_oxygens_on_Si": 0.78, "share_of_its_oxygens_on_Hf": 0.67}}, "Si_O_Si_bridges": 41, "oxygens_on_one_Si": 14, "O_O_bonds": 0}, "structure_from_the_learned_potentials": {"cell_angstrom": [10.5, 10.5, 28.0], "elements": "Si Si Si O O Si O Si O O O O O Si O Si O Si O O O Si O O Si O O O O O Si Si Si O Si Si O Si O O O O Si O Si O O O O O Si Si O O O Si Si O O O Si O O Si O O O O O O O O O O Hf O Hf Hf Hf O O Hf O O O O O O Hf Hf O Hf Hf O O Hf Hf O O Hf Hf Hf O O O Hf O Hf O Hf Hf O O O O O Hf O O Hf O O O O O O O O O O Hf O O O O O Hf O O Hf O O O Hf Mg O O Al O O O Al Mg", "tags": "011111111000010101011101111100100011001111100111110000000001000010010111211122221121122112212122121221212111221211121122111121211211222121222221111111111", "positions_angstrom": [[6.223, 4.49, 6.812], [6.238, 4.379, 9.919], [8.49, 2.58, 10.893], [7.391, 3.095, 17.765], [7.474, 6.005, 13.315], [1.664, 5.978, 10.499], [1.063, 4.965, 9.465], [6.405, 5.292, 14.298], [6.011, 3.832, 13.767], [4.187, 0.811, 6.162], [7.568, 8.087, 6.264], [6.368, 3.982, 8.34], [7.666, 4.291, 6.065], [4.688, 6.546, 15.908], [9.73, 7.758, 7.745], [5.518, 0.301, 11.862], [4.166, 2.169, 8.356], [9.238, 2.147, 13.97], [9.373, 4.705, 7.999], [8.933, 2.105, 12.372], [4.73, 9.649, 12.654], [3.142, 9.401, 12.693], [4.89, 8.663, 6.617], [3.238, 7.221, 16.227], [8.185, 7.399, 12.748], [7.167, 5.71, 9.976], [5.422, 7.432, 11.127], [6.834, 10.268, 11.076], [3.679, 10.112, 8.455], [10.27, 10.38, 7.472], [7.456, 0.112, 9.604], [9.988, 9.17, 8.486], [6.169, 7.696, 7.073], [6.127, 0.39, 8.637], [6.695, 7.23, 10.218], [6.242, 2.265, 14.25], [9.416, 6.224, 5.715], [9.2, 7.764, 6.21], [9.714, 3.513, 10.387], [2.249, 5.477, 11.915], [7.772, 1.877, 14.664], [0.762, 7.304, 11.082], [1.818, 8.358, 10.244], [8.571, 9.499, 9.163], [10.389, 3.931, 9.011], [1.307, 5.46, 14.754], [8.417, 1.399, 9.792], [7.059, 3.29, 10.851], [2.729, 7.04, 9.79], [1.486, 8.421, 17.743], [9.216, 4.729, 6.369], [3.746, 9.859, 6.835], [6.428, 7.874, 8.696], [5.076, 3.48, 6.207], [2.205, 9.547, 6.295], [0.645, 10.102, 6.139], [0.906, 2.618, 6.47], [0.977, 9.071, 9.106], [0.717, 1.18, 5.667], [4.787, 4.581, 10.501], [3.995, 2.358, 6.736], [5.842, 6.102, 6.774], [2.51, 2.918, 6.344], [4.596, 0.791, 9.118], [4.529, 0.92, 10.713], [0.59, 2.769, 8.09], [10.373, 3.712, 5.793], [2.527, 9.418, 11.17], [10.183, 8.895, 5.444], [7.155, 5.118, 15.739], [5.862, 1.418, 12.953], [4.625, 4.97, 16.341], [9.713, 4.67, 20.734], [6.279, 10.132, 17.492], [6.368, 4.71, 17.719], [9.692, 6.965, 13.335], [0.964, 0.535, 21.027], [6.213, 8.444, 22.124], [2.709, 3.197, 22.126], [6.213, 9.917, 20.735], [4.472, 5.837, 18.901], [9.533, 10.161, 18.345], [6.213, 1.945, 20.541], [0.973, 0.423, 18.926], [2.815, 1.733, 17.653], [4.461, 1.9, 22.499], [0.963, 1.905, 22.499], [4.482, 0.579, 19.012], [6.253, 1.542, 18.332], [9.713, 3.199, 22.126], [2.714, 9.92, 20.74], [9.541, 6.635, 18.129], [6.21, 3.196, 22.126], [9.931, 5.156, 16.847], [0.963, 7.153, 22.5], [9.716, 8.448, 22.128], [2.818, 10.236, 18.199], [2.713, 1.948, 20.541], [2.888, 7.881, 13.227], [4.463, 0.534, 21.026], [4.461, 5.782, 21.019], [9.39, 8.864, 15.023], [6.216, 7.194, 20.537], [4.04, 8.555, 18.505], [7.959, 1.901, 22.497], [1.232, 6.743, 13.342], [5.264, 2.065, 15.534], [1.501, 2.75, 18.646], [7.964, 7.151, 22.493], [0.962, 5.787, 21.023], [6.181, 8.464, 18.386], [0.959, 4.348, 22.553], [2.203, 4.208, 17.424], [9.695, 3.639, 14.485], [2.386, 10.234, 16.135], [4.462, 4.342, 22.547], [0.667, 3.884, 15.911], [0.936, 6.061, 18.926], [9.719, 1.95, 20.542], [2.714, 8.446, 22.126], [8.007, 7.692, 11.189], [2.19, 2.54, 15.188], [8.417, 8.486, 18.528], [8.066, 0.742, 18.977], [7.961, 4.343, 22.548], [7.844, 5.794, 18.791], [9.715, 9.92, 20.739], [5.834, 7.21, 16.862], [4.966, 3.172, 18.111], [6.212, 4.667, 20.734], [2.804, 6.83, 18.461], [9.48, 10.185, 16.447], [4.464, 7.149, 22.493], [2.712, 7.197, 20.539], [9.724, 7.199, 20.54], [0.83, 8.341, 14.77], [7.962, 5.782, 21.022], [9.059, 7.382, 16.204], [2.71, 4.67, 20.737], [7.963, 0.532, 21.026], [4.465, 9.59, 22.551], [7.962, 9.592, 22.552], [0.965, 9.596, 22.556], [3.78, 3.088, 16.454], [4.204, 6.072, 11.492], [0.145, 2.512, 17.365], [5.155, 6.378, 14.357], [1.668, 0.883, 14.789], [7.918, 8.698, 13.691], [10.405, 1.064, 14.363], [2.402, 0.055, 13.488], [1.998, 8.519, 16.025], [9.009, 5.618, 15.107]]}, "structure_after_r2SCAN": {"cell_angstrom": [10.5, 10.5, 28.0], "elements": "Si Si Si O O Si O Si O O O O O Si O Si O Si O O O Si O O Si O O O O O Si Si Si O Si Si O Si O O O O Si O Si O O O O O Si Si O O O Si Si O O O Si O O Si O O O O O O O O O O Hf O Hf Hf Hf O O Hf O O O O O O Hf Hf O Hf Hf O O Hf Hf O O Hf Hf Hf O O O Hf O Hf O Hf Hf O O O O O Hf O O Hf O O O O O O O O O O Hf O O O O O Hf O O Hf O O O Hf Mg O O Al O O O Al Mg", "tags": "011111111000010101011101111100100011001111100111110000000001000010010111211122221121122112212122121221212111221211121122111121211211222121222221111111111", "positions_angstrom": [[6.223, 4.49, 6.812], [6.2, 4.375, 9.906], [8.447, 2.589, 10.85], [7.19, 3.209, 17.67], [7.353, 6.021, 13.234], [1.661, 5.986, 10.507], [1.059, 4.959, 9.491], [6.263, 5.333, 14.216], [5.874, 3.853, 13.736], [4.187, 0.811, 6.162], [7.568, 8.087, 6.264], [6.368, 3.982, 8.34], [7.666, 4.291, 6.065], [4.515, 6.628, 15.762], [9.73, 7.758, 7.745], [5.497, 0.316, 11.867], [4.166, 2.169, 8.356], [9.134, 2.219, 13.919], [9.373, 4.705, 7.999], [8.841, 2.1, 12.335], [4.691, 9.665, 12.648], [3.091, 9.492, 12.675], [4.89, 8.663, 6.617], [3.076, 7.313, 16.096], [8.097, 7.402, 12.671], [7.137, 5.695, 9.982], [5.431, 7.439, 11.136], [6.831, 10.306, 11.09], [3.679, 10.112, 8.455], [10.27, 10.38, 7.472], [7.452, 0.113, 9.6], [9.988, 9.17, 8.486], [6.169, 7.696, 7.073], [6.127, 0.39, 8.637], [6.679, 7.221, 10.194], [6.148, 2.309, 14.261], [9.416, 6.224, 5.715], [9.2, 7.764, 6.21], [9.68, 3.526, 10.378], [2.254, 5.541, 11.936], [7.691, 1.974, 14.661], [0.744, 7.318, 11.065], [1.821, 8.356, 10.227], [8.571, 9.499, 9.163], [10.389, 3.931, 9.011], [1.234, 5.564, 14.708], [8.404, 1.408, 9.757], [7.006, 3.278, 10.833], [2.729, 7.038, 9.789], [1.307, 8.519, 17.572], [9.216, 4.729, 6.369], [3.746, 9.859, 6.835], [6.428, 7.874, 8.696], [5.076, 3.48, 6.207], [2.205, 9.547, 6.295], [0.645, 10.102, 6.139], [0.906, 2.618, 6.47], [0.977, 9.071, 9.106], [0.717, 1.18, 5.667], [4.744, 4.59, 10.472], [3.995, 2.358, 6.736], [5.842, 6.102, 6.774], [2.51, 2.918, 6.344], [4.596, 0.791, 9.118], [4.523, 0.937, 10.71], [0.59, 2.769, 8.09], [10.373, 3.712, 5.793], [2.531, 9.42, 11.139], [10.183, 8.895, 5.444], [6.994, 5.213, 15.664], [5.791, 1.413, 12.993], [4.437, 5.058, 16.209], [9.482, 4.775, 20.594], [6.052, 10.197, 17.336], [6.156, 4.815, 17.635], [9.581, 6.943, 13.276], [0.733, 0.64, 20.887], [5.982, 8.548, 21.984], [2.478, 3.302, 21.987], [5.982, 10.022, 20.595], [4.26, 5.95, 18.77], [9.301, 10.283, 18.223], [5.981, 2.05, 20.402], [0.76, 0.517, 18.79], [2.617, 1.83, 17.534], [4.23, 2.005, 22.36], [0.732, 2.01, 22.36], [4.275, 0.671, 18.874], [6.03, 1.638, 18.125], [9.482, 3.304, 21.987], [2.483, 10.025, 20.601], [9.331, 6.742, 18.006], [5.979, 3.3, 21.986], [9.764, 5.282, 16.708], [0.732, 7.258, 22.36], [9.485, 8.553, 21.988], [2.609, 10.333, 18.068], [2.482, 2.052, 20.401], [2.765, 8.028, 13.316], [4.232, 0.638, 20.886], [4.229, 5.887, 20.88], [9.216, 8.979, 14.932], [5.985, 7.298, 20.398], [3.834, 8.65, 18.39], [7.728, 2.005, 22.358], [1.138, 6.833, 13.295], [5.191, 2.124, 15.581], [1.341, 2.878, 18.544], [7.733, 7.255, 22.353], [0.731, 5.892, 20.884], [5.954, 8.554, 18.256], [0.728, 4.452, 22.413], [2.05, 4.324, 17.332], [9.581, 3.733, 14.367], [2.239, 10.334, 15.992], [4.23, 4.446, 22.408], [0.507, 4.0, 15.814], [0.719, 6.17, 18.799], [9.488, 2.054, 20.403], [2.482, 8.551, 21.986], [8.012, 7.696, 11.108], [2.051, 2.654, 15.084], [8.22, 8.593, 18.406], [7.812, 0.836, 18.841], [7.73, 4.448, 22.409], [7.633, 5.905, 18.666], [9.484, 10.025, 20.6], [5.646, 7.291, 16.73], [4.751, 3.29, 18.037], [5.981, 4.772, 20.594], [2.588, 6.923, 18.307], [9.225, 10.314, 16.336], [4.233, 7.253, 22.353], [2.48, 7.302, 20.4], [9.492, 7.304, 20.401], [0.639, 8.464, 14.66], [7.73, 5.887, 20.882], [8.876, 7.497, 16.098], [2.479, 4.774, 20.598], [7.732, 0.637, 20.887], [4.234, 9.695, 22.411], [7.73, 9.697, 22.412], [0.734, 9.7, 22.417], [3.61, 3.188, 16.36], [4.201, 6.08, 11.475], [-0.033, 2.662, 17.283], [5.005, 6.414, 14.219], [1.566, 0.993, 14.667], [7.787, 8.71, 13.583], [10.306, 1.148, 14.316], [2.352, 0.223, 13.36], [1.862, 8.62, 15.863], [8.837, 5.72, 14.987]]}, "run_times": ["melt and quench of 2 cells with the learned potential PET-MAD, 64 runs (153 atoms): 1,910 to 5,342 s each on 4 vCPUs (AMD EPYC, Intel Xeon).", "r²SCAN relaxation, 128 runs (153 atoms): 105 to 599 s each on 16 vCPUs (AMD EPYC, Intel Xeon).", "HSE06 single point, 3 runs (153 atoms): 315 to 392 s each on 16 vCPUs (AMD EPYC)."]}